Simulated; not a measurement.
{"formula": "Ca4AsNSe", "space_group": "I4mm", "property": "large polarons", "method": {"name": "r²SCAN, by Fröhlich's model and Feynman's solution of it, from the band masses, the Born charges and the vibrations at Γ", "program": "dft", "known_error": "In our tests on six simple semiconductors and halides, the electrons' coupling lay within 20% of the value that follows from measurements in five (listed by Devreese, arXiv:cond-mat/0004497) and was half of it in CuCl (whose measured phonon we took from memory), and holes, edges of d or f bands and compounds of Pb, Bi or Po weren't tested."}, "notes": ["Spin–orbit coupling is left out. Where an edge is made of the levels of As or Se, other than s levels, it can change that carrier's mass severalfold, and the other values change with the mass.", "Masses are in electron masses, at the polar phonons' energy from each band edge, and α is the Fröhlich coupling. The model leaves out short-range forces, which can trap a carrier whatever its α.", "Here k is in the reciprocal vectors of the cell that is given.", "The remaining notes are on the crystal's structure and ground state.", "The gap in r²SCAN is typically 20 to 30% too narrow, by our tests."], "caution": "Some of these results are doubtful; see the notes after them.", "structure": {"cell": {"a": 4.637, "c": 15.121}, "sites": [["Ca", "2a", 0, 0, 0], ["Ca", "2a", 0, 0, 0.3279], ["Ca", "4b", 0, 0.5, 0.1597], ["As", "2a", 0, 0, 0.5237], ["N", "2a", 0, 0, 0.1725], ["Se", "2a", 0, 0, 0.8047]], "relaxed_in": "r²SCAN", "starting_structure": "a calculated one from the Alexandria database"}, "values": {"electron_frohlich_coupling": 1.49, "electron_polaron_binding_meV": 51, "electron_polaron_mass_m_e": 0.54, "hole_frohlich_coupling": 1.75, "hole_polaron_binding_meV": 60, "hole_polaron_mass_m_e": 0.86, "mean_longitudinal_polar_phonon_meV": 33}, "ground_state": {"method": "r²SCAN", "program": "dft", "energy_above_hull_meV_per_atom": 34, "magnetic_order": "none"}, "notes_on_the_results": {"notes": ["ε∞ is 6.47 and ε₀ is 22.7, and 1/ε∞ − 1/ε₀, as a mean over directions, is 0.109. The longitudinal polar modes that screen most lie between 15 and 63 meV. One mean stands for them only roughly.", "Electrons, at the zone-boundary point k = (0, 0, 1): the conductivity mass is 0.40, and α uses ⟨√m⟩² = 0.43. Summed over the polar modes, α is 1.49, and with a mean phonon of 34 meV the length √(ħ/2mω) is 16.2 Å. The polaron is bound by 50.9 meV, and its mass is 0.54. With the band's anisotropy, the coupling is taken to add to the polaron's mass as α = 1.66 would in a round band. By direction and band, the masses run from about 0.30 to 1.0 or more, so one mass stands for them only roughly.", "Holes, at Γ: the conductivity mass is 0.61, and α uses ⟨√m⟩² = 0.59, over 2 bands. Summed over the polar modes, α is 1.75, and with a mean phonon of 33 meV the length √(ħ/2mω) is 13.9 Å. The polaron is bound by 59.8 meV, and its mass is 0.86. The bands' mixing, which is left out, would make the polaron heavier. By direction and band, the masses run from about 0.28 to 0.97 or more, so one mass stands for them only roughly.", "With so narrow a calculated gap, ε∞ and a light band's mass can be far off, and the polarons' values with them."]}, "run_times": {"this_property": ["r²SCAN DFPT Γ-point phonons, permittivity and Born charges with their ground state (7 atoms, 100 k-points, further k-points of its own for the field's response): 53 s on 16 vCPUs (Intel Xeon).", "r²SCAN single point with band energies, 2 runs (7 atoms, 75 k-points, bands at 49 k-points): 14 to 15 s each on 4 vCPUs (Intel Xeon).", "Together these used 16 vCPU-minutes."]}}